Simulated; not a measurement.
{"formula": "Cu2HgGeSe2S2", "space_group": "C2", "property": "surface energy and work function", "of": {"face": "(0 0 1)", "termination": "half a plane of Hg, with Se at 0.68 Å beneath it as cut"}, "method": {"name": "r²SCAN on a slab", "program": "dft", "known_error": "In our r²SCAN tests, work functions were 0.2 eV too low on average and up to 0.7 (37 faces of 16 crystals), and five elements' mean surface energies within 21% of measurement; compounds' are untested."}, "notes": ["The surface stress is rough: in our test on one face of a metal, it went from 0.8 to 1.9 N/m with the mesh and the thickness.", "The cut leaves half of one plane on each side, and a face that ends in a whole plane can have very different values.", "The cut breaks 5.9 Cu–Se (2.44 Å), 2.9 Hg–S (2.60 Å) and 2.9 Hg–Se (2.66 Å) bonds per nm², for the two new faces together.", "The slab is bare and stoichiometric. A learned potential (PET-OMat) chose its cut and starting positions, from which r²SCAN relaxed it. A reconstruction may have been missed, and no other thickness was tried.", "The values leave out spin–orbit coupling.", "The remaining notes are on the crystal's structure and ground state.", "The ground state's two gaps alone don't show whether spin–orbit coupling has inverted the bands.", "r²SCAN puts Cu's and Ag's filled d levels too high, so such a compound's gap is typically 0.6 to 1.1 eV too narrow, and can close."], "caution": "Some of these results are doubtful; see the notes after them.", "structure": {"cell": {"a": 12.11, "b": 5.64, "c": 5.656, "beta": 117.1}, "sites": [["Cu", "4c", 0.2505, 0, 0.2803], ["Hg", "2a", 0, 0.5024, 0], ["Ge", "2b", 0, 0.0176, 0.5], ["Se", "4c", 0.1398, 0.7805, 0.8652], ["S", "4c", 0.1323, 0.234, 0.4036]], "relaxed_in": "r²SCAN", "starting_structure": "a calculated one from the Open Quantum Materials Database", "slab": {"atoms": 48, "thickness_A": 15.1, "surface_cell": {"a": 5.64, "b": 12.11, "gamma": 90.0}}}, "values": {"surface_energy_J_per_m2": 0.42, "work_function_eV": null, "tensile_surface_stress_averaged_over_directions_N_per_m": 0.0, "outer_atoms_move_out_from_slab_middle_A": {"Hg": -1.01}}, "ground_state": {"method": "r²SCAN", "program": "dft", "energy_above_hull_meV_per_atom": 19, "magnetic_order": "none"}, "notes_on_the_results": {"notes": ["The crystal has next to no gap, but the slab has one of 0.64 eV, and its Fermi level is taken at the middle of that. So its levels are unreliable, and aren't given as values.", "Relaxing moves Hg atoms by up to 1.1 Å, so the values are of a face that has rearranged, and may no longer end as it was cut.", "Another cut of this face gives 0.39 J/m², as the mean of its two sides.", "Another cut of this face gives 0.51 J/m², as the mean of its two sides."]}, "run_times": {"this_property": ["The learned potential PET-OMat, first guess at the structure, which DFT may not use (8 atoms): 11 s on 4 vCPUs (AMD EPYC).", "The learned potential PET-OMat, screening and relaxations of candidate slabs, 3 runs (at most 112 atoms): from 50 s (1 face) to 5.6 min (15 faces) on 16 vCPUs, summing to 7.5 min.", "r²SCAN relaxation in a fixed cell, 6 runs (cell with vacuum): from 1.7 min (48 atoms, 24 k-points, 7 steps) to 4.7 min (48 atoms, 24 k-points, 5 steps) on 16 vCPUs, summing to 19 min.", "r²SCAN single point, 12 runs: from 50 s (24 atoms, 90 k-points, cell with vacuum) to 6.2 min (48 atoms, 54 k-points, cell with vacuum) on 16 vCPUs, summing to 29 min.", "r²SCAN single point with band energies, 4 runs (cell with vacuum): from 47 s (24 atoms, 100 k-points, bands at 28 k-points) to 2.0 min (48 atoms, 54 k-points, bands at 17 k-points) on 16 vCPUs (AMD EPYC), summing to 6.6 min.", "Together these used 17 vCPU-hours.", "These runs were for 6 cuts of its faces together."]}}